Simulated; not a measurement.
{"formula": "Hf2Cu3", "space_group": "I4/mmm", "property": "magnetic ground state among collinear orders", "method": {"name": "r²SCAN", "program": "dft", "known_error": "On metals with no moment on V to Ni or in an f shell in our tests, it told rightly whether a magnet has a net moment or is an antiferromagnet in 4 of 7, gave moments to 7 of 18 that have no magnetic order, and made weak magnets' moments several times too large. Its competing phases and elements may have used any of our builds. Put on one zero, their energies agreed within 0.13 meV per atom in nine of ten, but about one magnetic run in fifty ended in another state."}, "notes": ["The moments are spins alone, and a site's is that within a sphere whose radius is about 0.4 of its atom's shortest bond.", "A label such as Cu1 counts that element's sites, in the structure's order.", "The values with spin–orbit coupling rest on a further run, with no atom moved and the spins started along c. All the others leave it out."], "caution": "Some of these results are doubtful; see the notes after them.", "values": {"magnetic_order": "antiferromagnetic", "kind_of_order_is_decided_in_this_method": false, "net_moment_μB_per_formula_unit": 0.0, "site_moments_μB": {"Hf": [0.18, -0.18], "Cu1": [0.06, -0.06]}, "with_spin_orbit": {"sizes_of_spin_moments_μB": {"Hf": 0.18}}, "without_it_on_the_same_k_points": {"sizes_of_spin_moments_μB": {"Hf": 0.18}}, "list_of_orders": [{"order": "the ground state's order (spins opposed in all of the Hf–Hf pairs at 4.87 Å)", "energy_meV_per_magnetic_atom": -3.3}, {"order": "parallel spins", "energy_meV_per_magnetic_atom": 0}, {"order": "no moments", "energy_meV_per_magnetic_atom": 9.2}]}, "structure": {"cell": {"a": 3.217, "c": 15.054}, "sites": [["Hf", "4e", 0, 0, 0.393], ["Cu", "2a", 0, 0, 0], ["Cu", "4e", 0, 0, 0.2099]], "relaxed_in": "r²SCAN", "starting_structure": "a calculated one from the Alexandria database"}, "ground_state": {"method": "r²SCAN", "program": "dft", "energy_above_hull_meV_per_atom": 67}, "notes_on_the_results": {"notes": ["By their coarse meshes of k-points, the list's energies can be several meV off.", "Another structure of this formula, one built by analogy with a form of Ti₂Cu₃, in space group P4/nmm, lies 23 meV per atom below the crystal.", "The magnetic order is undecided, since the lowest states are too close to rank with confidence. One of them has a net moment of 0.7 μB per formula unit, and the values are for another. Spins are parallel out to 4.55 Å, and opposed in all of the Hf–Hf pairs at 4.87 Å and in none at 5.57 Å. The spins form (001) layers 3.2 to 4.3 Å apart, two up and two down. DFT often gives a metal weak moments that the real one lacks, so this one's may not be real.", "This is the lowest state found from nine collinear starts. The list's distances and energies, per Hf, are from rougher runs with fewer k-points, on the structure relaxed from parallel spins. With the full k-points, and relaxed only where that promised a gain, this state lies 2.4 meV per Hf below parallel spins. Relaxing this order promised next to no gain, so its structure is the one to which the parallel start relaxed."]}}